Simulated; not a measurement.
{"conductor": "Cu (fcc)", "boundary": "Σ13 (320)[001] symmetric tilt boundary", "disorientation_deg": 22.6, "guest": "H", "series": ["The resistance that guests add to the Σ13 (320)[001] symmetric tilt boundary of Cu (fcc)", "The resistance that H adds to conductors' grain boundaries"], "method": "Landauer transmission at zero bias between two semi-infinite perfect crystals, from plane-wave PAW DFT in our DFT code, in r²SCAN, PBEsol and LAK (the meta-GGA of Lebeda, Aschebrock and Kümmel), all on one structure. The junction's potential comes from a slab of 99 atoms, with about 15 Å or more of each crystal, k-points that span 38 Å or more, a Gaussian smearing of 0.1 eV and no search for lower electronic states. Each crystal's potential comes from a bulk run of its own. The plane waves fade out smoothly around 510 eV in r²SCAN, 480 eV in PBEsol and 570 eV in LAK. The conductance per area, G, is averaged over the electrons' energies at 300 K, with the atoms at rest, and is summed over 1,371 inequivalent k-points in r²SCAN, which the program refined. With G₁ and G₂ the perfect crystals' ballistic conductances, the specific resistance is 1/G − (1/G₁ + 1/G₂)/2, a formula that takes the arriving electrons' directions to be randomised. 1 fΩ m² is 10⁻¹⁵ Ω m². Those sizes and methods are of the cell with 4.34 guests per nm². The clean boundary has the same cutoffs, in its own repeat.", "structure_found_by": "The clean boundary is flat, ordered and at 0 K. 3,648 trials on interatomic potentials, ranked by the learned potential PET-MAD, proposed its forms. r²SCAN relaxed the best in a periodic bicrystal, whose boundaries are about 13 Å apart, and this is the lowest that ended soundly, or the simplest that ties with it. It was then set between two perfect crystals at r²SCAN's lattice, which were held at the offset of that bicrystal's grains, and r²SCAN relaxed the 19 Å between them again, in a slab with about 7 Å or more of each. At 1.45 guests per nm², a learned potential proposed the guest's sites, r²SCAN relaxed 7 of them, and the lowest sound one was taken. Each denser cell starts from that site in a smaller repeat, with no new search, so it needn't be the lowest form at its coverage, and whether it would form wasn't calculated. Every cell was relaxed as a bicrystal with guests at one of its two boundaries, whose grains could part and slide, and then between perfect crystals as the clean one was. The guests are an ordered array, and not a random one. The dilute guest had no moment over 0.1 μB, so no cell has spin.", "tests": "On 15 ordered grain boundaries in 11 conductors, 25 Å of each crystal in the slab changed the resistance by at most 0.5%. Relaxing a region about 10 Å thicker around each of those boundaries changed its resistance by at most 2%. As a second code, SIESTA with TBtrans repeated 200 of our smaller ordered boundaries in PBEsol, on the same structures and by the same formula. Of those, 95 had a guest, and 183 were drawn at random. It gave no result on 2 more. Our DFT code's whole resistance differed from SIESTA's by a median 1.3%, and by at most 20%. In seven null tests, in which the guest was the host's own atom in a shaken supercell, the resistance came within 1.5% of the clean boundary's, and our margin for a real change is twice that. Without the refined run, what the guests add in the main method moved by a median 0.2% of the clean boundary's resistance, and by at most 3%, in 51 cells of 19 cases. A null test at copper's coherent twin was then 3.6% off, so without that run the margin is 7% at a boundary that reflects under a tenth.", "lab_check": "We found no usable measurement of what a known amount of an impurity adds to a boundary's resistance. On elemental metals' clean boundaries this method missed its lab check, as in earlier studies, since real polycrystals resisted up to several times as much.", "the_dilute_site": {"about": "In r²SCAN, PBEsol and RPBE, on r²SCAN's structures, scaled to each method's lattice, at a fixed length and at 0 K. A negative energy favours the boundary over the guest's lowest site in the bulk. In 20 tests, twice the area moved such an energy by about 0.04 eV on average (3 to 6% of the mean size), and by 0.2 eV at most. The lab check above isn't of these energies.", "sort": "an added atom", "distance_from_the_boundary's_plane_A": 0.01, "segregation_energy_eV": {"r²SCAN": -0.26, "PBEsol": -0.25, "RPBE": -0.19}}, "by_coverage": [{"guests_per_nm2": 1.45, "guests'_spacing_along_their_rows_and_between_those_A": [8.4, 8.2], "doubts": ["Some of these results are doubtful; see the notes after them."], "results": {"r²SCAN": {"specific_resistance_fOhm_m2": 0.136, "conductance_per_fOhm_m2": 1.006, "perfect_crystal's_ballistic_conductance_per_fOhm_m2": 1.17, "percent_of_channels_reflected": 13.7, "program's_estimate_of_the_k_sum's_error_in_the_conductance_percent": 0.6}, "PBEsol": {"specific_resistance_fOhm_m2": 0.131, "conductance_per_fOhm_m2": 1.012, "perfect_crystal's_ballistic_conductance_per_fOhm_m2": 1.17, "percent_of_channels_reflected": 13.3, "program's_estimate_of_the_k_sum's_error_in_the_conductance_percent": 0.5}, "LAK": {"specific_resistance_fOhm_m2": 0.142, "conductance_per_fOhm_m2": 0.9978, "perfect_crystal's_ballistic_conductance_per_fOhm_m2": 1.16, "percent_of_channels_reflected": 14.1, "program's_estimate_of_the_k_sum's_error_in_the_conductance_percent": 0.5}}, "clean_boundary's_specific_resistance_fOhm_m2": {"r²SCAN": 0.117, "PBEsol": 0.116, "LAK": 0.12}, "added_resistance_fOhm_m2": {"r²SCAN": 0.019, "PBEsol": 0.015, "LAK": 0.022}, "added_as_percent_of_the_clean": {"r²SCAN": 16, "PBEsol": 13, "LAK": 18}, "agreement": "All 3 methods with a value have it raise the resistance, by 13% to 18%.", "in_r²SCAN": {"guest's_neighbours_within_1.25_times_its_shortest_bonds_A": {"Cu": [1.84, 1.85, 1.85, 1.85, 2.11, 2.12]}, "widening_over_the_clean_boundary_A": 0.03, "grains'_slide_from_the_start_A": 0.0, "largest_change_in_a_distance_under_3.5_A_from_the_start_A": 0.05, "guest's_Bader_charge_e": -0.29}, "notes_on_the_results": {"doubts": ["In r²SCAN and PBEsol and LAK this cell or the clean one lacks the second, refined self-consistent run, so their difference is less sure."]}}, {"guests_per_nm2": 4.34, "guests'_spacing_along_their_rows_and_between_those_A": [3.6, 6.4], "doubts": ["Some of these results are doubtful; see the notes after them."], "results": {"r²SCAN": {"specific_resistance_fOhm_m2": 0.193, "conductance_per_fOhm_m2": 0.9516, "perfect_crystal's_ballistic_conductance_per_fOhm_m2": 1.17, "percent_of_channels_reflected": 18.4, "program's_estimate_of_the_k_sum's_error_in_the_conductance_percent": 0.5}, "PBEsol": {"specific_resistance_fOhm_m2": 0.184, "conductance_per_fOhm_m2": 0.9614, "perfect_crystal's_ballistic_conductance_per_fOhm_m2": 1.17, "percent_of_channels_reflected": 17.7, "program's_estimate_of_the_k_sum's_error_in_the_conductance_percent": 0.5}, "LAK": {"specific_resistance_fOhm_m2": 0.202, "conductance_per_fOhm_m2": 0.9419, "perfect_crystal's_ballistic_conductance_per_fOhm_m2": 1.16, "percent_of_channels_reflected": 19.0, "program's_estimate_of_the_k_sum's_error_in_the_conductance_percent": 0.4}}, "clean_boundary's_specific_resistance_fOhm_m2": {"r²SCAN": 0.117, "PBEsol": 0.116, "LAK": 0.12}, "added_resistance_fOhm_m2": {"r²SCAN": 0.076, "PBEsol": 0.068, "LAK": 0.081}, "added_as_percent_of_the_clean": {"r²SCAN": 65, "PBEsol": 59, "LAK": 68}, "agreement": "All 3 methods with a value have it raise the resistance, by 59% to 68%.", "in_r²SCAN": {"guest's_neighbours_within_1.25_times_its_shortest_bonds_A": {"Cu": [1.8, 1.8, 1.85, 1.85, 2.14, 2.15]}, "widening_over_the_clean_boundary_A": 0.07, "grains'_slide_from_the_start_A": 0.01, "largest_change_in_a_distance_under_3.5_A_from_the_start_A": 0.09, "guest's_Bader_charge_e": -0.29}, "notes_on_the_results": {"doubts": ["In r²SCAN and PBEsol and LAK this cell or the clean one lacks the second, refined self-consistent run, so their difference is less sure."]}}], "the_boundary": {"about": "In r²SCAN, for the clean boundary in the periodic bicrystal. A bond joins atoms within 3.05 Å. An atom is disturbed if its neighbours lie, as a root mean square, over a tenth of the shortest bond from their places in either grain.", "lattice_constants_A": [3.576, 3.576, 3.576], "energy_J_m2": 0.842, "excess_volume_A3_per_A2": 0.23, "repeat's_area_A2": 23.0, "the_boundary's_plane_is": "a mirror", "disturbed_atoms_per_nm2": 34.7, "net_bonds_missing_per_nm2": 13.0, "shortest_distances_A": {"bicrystal": {"Cu–Cu": 2.27}, "bulk": {"Cu–Cu": 2.53}}}, "structure_at_4.34_guests_per_nm2": {"guest's_place_among_the_atoms_between_counted_from_0": 18, "repeat_in_the_plane_A": [[3.5757, 0.0, 0.0], [1.7878, 6.4461, 0.0]], "lower_crystal": {"fills_the_heights_below_A": 3.13, "vectors_A": [[-3.5757, 0.0, 0.0], [-1.7878, -6.4461, 0.0], [0.0, 2.4793, 0.4959]], "atoms_A": [["Cu", -0.001, -0.003, 6.353]]}, "atoms_between_A": [["Cu", 1.787, 4.462, 3.381], ["Cu", 3.575, 0.491, 3.876], ["Cu", 3.575, 2.977, 4.364], ["Cu", 3.575, 5.453, 4.88], ["Cu", 1.787, 1.49, 5.353], ["Cu", 1.788, 3.968, 5.867], ["Cu", 0.0, -0.004, 6.366], ["Cu", 3.576, 2.49, 6.836], ["Cu", 3.576, 4.953, 7.383], ["Cu", 1.788, 0.994, 7.821], ["Cu", 1.788, 3.484, 8.37], ["Cu", 1.788, 5.932, 8.868], ["Cu", 3.576, 2.017, 9.267], ["Cu", 3.576, 4.452, 9.928], ["Cu", 1.788, 0.484, 10.266], ["Cu", 1.788, 3.009, 10.91], ["Cu", 1.788, 5.449, 11.429], ["Cu", 3.576, 1.52, 11.588], ["H", 1.788, 4.139, 12.728], ["Cu", 1.788, 0.228, 12.733], ["Cu", 3.576, 3.921, 12.734], ["Cu", 3.576, 1.518, 13.88], ["Cu", 1.789, 5.447, 14.037], ["Cu", 1.789, 3.007, 14.558], ["Cu", 1.789, 0.481, 15.201], ["Cu", 3.576, 4.449, 15.539], ["Cu", 3.577, 2.015, 16.2], ["Cu", 1.789, 5.929, 16.599], ["Cu", 1.789, 3.481, 17.097], ["Cu", 1.789, 0.991, 17.646], ["Cu", 3.576, 4.951, 18.084], ["Cu", 3.577, 2.487, 18.631], ["Cu", 0.001, -0.007, 19.101], ["Cu", 1.789, 3.966, 19.6], ["Cu", 1.789, 1.487, 20.114], ["Cu", 3.577, 5.451, 20.587], ["Cu", 3.576, 2.974, 21.103], ["Cu", 3.577, 0.488, 21.591], ["Cu", 1.789, 4.459, 22.086]], "upper_crystal": {"fills_the_heights_above_A": 22.337, "vectors_A": [[3.5757, 0.0, 0.0], [1.7878, 6.4461, 0.0], [0.0, -2.4793, 0.4959]], "atoms_A": [["Cu", 0.001, -0.006, 19.114]]}}, "run_times": ["r²SCAN relaxation between two leads, in our DFT code (66 atoms): 12 s on one H200.", "r²SCAN relaxation of a bicrystal and its third vector, in our DFT code (151 atoms): 16 s on one H100.", "r²SCAN relaxation of a bicrystal and its third vector, in our DFT code (150 atoms): 106 s on 32 vCPUs (Intel Xeon).", "r²SCAN relaxation between two leads, in our DFT code, 2 runs (67 to 199 atoms): 13 to 39 s each on one H100.", "r²SCAN transmission in our DFT code, 3 runs (98 to 295 atoms): 53 to 469 s each on one H100.", "PBEsol transmission in our DFT code, 3 runs (98 to 295 atoms): 54 to 416 s each on one H100.", "LAK transmission in our DFT code, 2 runs (99 to 295 atoms): 143 to 650 s each on one H100.", "LAK transmission in our DFT code (98 atoms): 562 s on 32 vCPUs (AMD EPYC).", "r²SCAN relaxation of a bicrystal and its third vector, in our DFT code, 2 runs (50 to 51 atoms): 57 to 61 s each on 16 vCPUs (AMD EPYC, Intel Xeon Platinum 8375C)."]}